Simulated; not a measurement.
{"formula": "GaS", "space_group": "P6_3/mmc", "property": "vacancy", "of": {"defect": "Ga vacancy", "charge": 0}, "method": {"name": "r²SCAN+rVV10 supercell, relaxed in a fixed cell", "program": "dft", "known_error": "In 25 pure metals the vacancy's energy was 0.3 eV from the measured one on average and up to 1.1 eV off, and five vacancies other than O's in compounds with a gap were 0.2 to 1.1 eV too low; no alloy or metallic compound was checked, and of magnetic compounds only two oxides, whose O vacancies were 0.3 and 0.9 eV too high."}, "notes": ["It is in a supercell of 72 atoms that repeats every 10.7 Å.", "In the compound the chemical potential of Ga is at most its element's, and wherever it is lower, the vacancy costs less by as much.", "This functional tends to spread holes that may really be localised, with a distortion and a deep level, and no starting structure was made to localise a single one.", "Only the neutral defect was calculated, though in a crystal with a gap a charged one may cost less.", "The remaining notes are on the crystal's structure and ground state.", "The gap in r²SCAN+rVV10 is typically 20 to 30% too narrow, by our tests."], "values": {"formation_energy_with_its_atom_put_in_its_element_eV": 3.33, "the_same_with_no_atom_moved_eV": 4.44, "element_as": "α-Ga (space group Cmce)", "change_of_net_moment_muB": null}, "structure": {"cell": {"a": 3.581, "c": 15.507}, "sites": [["Ga", "4e", 0, 0, 0.1714], ["S", "4f", "1/3", "2/3", 0.1024]], "relaxed_in": "r²SCAN+rVV10", "starting_structure": "a calculated one from the Materials Project"}, "ground_state": {"method": "r²SCAN+rVV10", "program": "dft", "energy_above_hull_meV_per_atom": 0, "magnetic_order": "none"}, "notes_on_the_results": {"notes": ["Relaxing moves the nearest atoms: 3 S by 0.36 Å inwards; 1 Ga by 1.23 Å inwards. The distances that shorten by 0.4 Å or more, to under 3.6 Å, are 3 Ga–S from 4.07 to 2.63 Å.", "It has no moment in this cell, where both spins share an odd number of electrons equally, though a lone vacancy would have at least one unpaired. The crystal's gap in r²SCAN+rVV10 is 1.90 eV, and the vacancy leaves 2.0 empty states in it, about 1.5 eV above the valence band, and 1.0 holes in the valence band or near it. Electrons or holes crowd the band of so small a cell, and an estimate of that, 0.06 eV, has been taken off the energy.", "A learned potential (PET-OMat) gave DFT its first guess. It also pushed the atoms around this vacancy to look for other minima, and the lowest that it reached in that way led DFT to the form that counts. Such a search can miss a still lower one. A further starting structure for DFT had a new bond between two of the vacancy's anions. That gave no clearly lower form. Also relaxed: the same site from its first guess, 0.22 eV higher (its largest move is Ga's 0.60 Å)."]}, "run_times": {"this_property": ["The learned potential PET-OMat, relaxations of a supercell with a vacancy (71 atoms, 1 defect position): 31 s on 16 vCPUs (Intel Xeon).", "r²SCAN+rVV10 relaxation in a fixed cell, 5 runs (2×2×2 k-mesh): from 23 s (71 atoms, 4 steps) to 88 s (71 atoms, 12 steps) on 16 vCPUs (AMD EPYC), summing to 4.0 min.", "r²SCAN+rVV10 single point, 10 runs (71 atoms): from 18 s (2×2×2 k-mesh) to 58 s (2×2×2 k-mesh, spin-polarised) on 16 vCPUs (AMD EPYC), summing to 7.0 min.", "r²SCAN+rVV10 single point, 2 runs (8 atoms): 4 s (162 k-points) and 4 s (72 k-points) on 4 vCPUs.", "Together these used 3.1 vCPU-hours.", "Its runs, timed or not, include those on the perfect crystal, but not any shared ones behind its element's energy."]}}